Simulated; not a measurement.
{"formula": "RbGd(SeO4)2", "space_group": "C2/m", "property": "refractive index and optical absorption", "method": {"name": "r²SCAN by independent particles, moved to HSE06's gap, without excitons, local fields, phonons or spin–orbit coupling", "program": "dft", "known_error": "We have no test on magnets, and in our tests on 54 other crystals with direct gaps over 1.2 eV, it missed the refractive index measured below the gap by 3% on average."}, "notes": ["In a magnet one shift for all transitions is crude, and those within an ion's own shell, which colour many such crystals, are missing. r²SCAN misplaces the f levels of Gd, so the transitions from or to them are unreliable.", "The onsets share the error of HSE06's gap. In our tests on 19 crystals other than halides to which it gave over 6 eV, HSE06 missed the measured gap, mostly an edge of absorption, by 0.65 eV on average, and was usually too narrow.", "The remaining notes are on the crystal's structure and ground state.", "The gap in r²SCAN is typically 20 to 30% too narrow, by our tests.", "r²SCAN can choose the wrong magnetic order, or give one to a crystal that really has none."], "caution": "The crystal's structure or ground state is in some doubt; see the notes after the results.", "structure": {"cell": {"a": 9.061, "b": 5.788, "c": 8.591, "beta": 93.74}, "sites": [["Rb", "2a", 0, 0, 0], ["Gd", "2c", 0, 0, 0.5], ["Se", "4i", 0.3725, 0, 0.7185], ["O", "4i", 0.2438, 0, 0.5737], ["O", "4i", 0.3093, 0, 0.8898], ["O", "8j", 0.0239, 0.2685, 0.3051]], "relaxed_in": "r²SCAN", "starting_structure": "a guess, made by putting other elements into another crystal's structure, and relaxing or resizing it with learned potentials"}, "values": {"refractive_index_at_long_wavelengths": 1.61, "electronic_permittivity": 2.6, "refractive_index_at_589_nm": 1.63, "refractive_index_at_589_nm_by_polarisation": {"along b": 1.62, "perpendicular to the bc plane": 1.62, "along c": 1.65}, "birefringence_at_long_wavelengths": 0.028, "birefringence_at_589_nm": 0.029, "abbe_number": 53, "onset_of_direct_absorption_at_1_per_μm_eV": 6.44, "onset_above_band_gap_eV": 0.35, "onset_of_direct_absorption_at_10_per_μm_eV": 7.03, "direct_absorption_at_589_nm_per_μm": 0, "efficiency_of_an_ideal_solar_cell_0.5_μm_thick_by_direct_absorption_percent": 0.0}, "ground_state": {"method": "r²SCAN", "program": "dft", "energy_above_hull_meV_per_atom": 0, "magnetic_order": "ferromagnetic", "kind_of_order_is_decided_in_this_method": false}, "notes_on_the_results": {"notes": ["Every transition is moved up by 1.31 eV, which makes the least direct gap 6.12 eV, as in HSE06. The band gap in HSE06 is 6.09 eV, and without a phonon or the flip of a spin nothing is absorbed between the two.", "The transition across r²SCAN's least direct gap, at Γ, is weak: its Kane energy 2|p|²/m is 0.02 eV, as a mean over polarisations. The first transition at that point whose mean Kane energy is 1 eV or more lies 0.75 eV higher.", "Direct absorption that is under 1 per μm, but can still matter in a thick piece, begins at the least direct gap of 6.12 eV.", "The polarisations' onsets lie close together: their spread, from where one reaches 1 per μm to where all do, is 0.08 eV.", "Up to 13 eV, the mean ε₂, smoothed by 0.1 eV, has peaks of 2.9 at 8.5 eV, 3.3 at 10.4 eV and 2.7 at 11.9 eV.", "The remaining notes are on the crystal's structure and ground state.", "Learned potentials relaxed some other structures of this formula and put them higher, and DFT didn't calculate them, so one may still be lower.", "The magnetic order is undecided, since the lowest states are too close to rank with confidence.", "The gap depends on the order: in r²SCAN and on the same k-points, another state, with opposed spins and no net moment, has a gap that is 0.07 eV wider."]}, "run_times": {"this_property": ["HSE06 single point with band energies (12 atoms, 24 k-points, bands at 4 k-points, spin-polarised): 26 s on 16 vCPUs (Intel Xeon).", "r²SCAN single point with independent-particle optics (12 atoms, 192 k-points, 114 bands, k·p interpolation between the k-points, spin-polarised): 35 s on 16 vCPUs (Intel Xeon).", "r²SCAN single point with independent-particle optics (12 atoms, 192 k-points, 1 k-point for the optics, 39 empty bands, spin-polarised): 41 s on 16 vCPUs (Intel Xeon).", "Together these used 27 vCPU-minutes."]}}